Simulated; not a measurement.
{"formula": "La2Hf2O7", "space_group": "Fd-3m", "property": "the optical frequencies, with the atoms that move in each", "method": {"name": "lattice dynamics at Γ, starting from the crystal as relaxed in rev-vdW-DF2", "program": "VASP 6.6.1", "run_in": "rev-vdW-DF2", "as_run": ["VASP calculated the vibrations at Γ from displacements in rev-vdW-DF2, for the relaxed crystal."], "in_general": "The harmonic frequencies at the zone centre of the primitive cell are calculated in the ground state's own method and magnetic order, for a metal or an insulator. They leave out the longitudinal shift, anharmonicity and the rest of the zone, so they can't show that a crystal is stable. Against 15 or more crystals' measurements, r²SCAN's and HSE06's highest frequency was typically 2 or 3% off, more if soft. Our DFT code gives the force constants, or VASP the forces on displaced atoms, from which our own scripts take them. The scripts impose the crystal's symmetry and the acoustic sum rule, and find the modes."}, "notes": ["VASP calculated the vibrations at Γ from displacements in rev-vdW-DF2, for the relaxed crystal."], "structure": {"origin_choice": 2, "cell": {"a": 10.773}, "sites": [["La", "16c", 0, 0, 0], ["Hf", "16d", 0.5, 0.5, 0.5], ["O", "8a", 0.125, 0.125, 0.125], ["O", "48f", 0.4191, 0.125, 0.125]], "relaxed_in": "rev-vdW-DF2", "starting_structure": "a calculated one from the Materials Project"}, "values": {"lowest_optical_vibration_at_Γ_in_cm⁻¹": 54, "highest_vibration_at_Γ_without_the_longitudinal_shift_in_cm⁻¹": 749}, "notes_on_the_results": {"notes": ["Optical vibrations at Γ in cm⁻¹, each with the element that has the largest share of its kinetic energy: 54 (×3, 97% La), 85 (×3, 50% Hf), 88 (×2, 58% La), 102 (×3, 94% Hf), 130 (×2, 44% O), 133 (×3, 85% La), 163 (×3, 59% Hf), 203 (95% Hf), 230 (×3, 98% O), 240 (×3, 100% O), 257 (85% La), 273 (×3, 98% O), 289 (×3, 56% O), 298 (×3, 100% O), 313 (×2, 100% O), 316 (×2, 50% O), 351 (87% O), 355 (×3, 92% O), 384 (×3, 100% O), 480 (100% O), 494 (×3, 96% O), 503 (×3, 100% O), 563 (×3, 99% O), 578 (×3, 100% O), 749 (×3, 100% O). In a polar crystal these are the transverse frequencies.", "Each element's frequency in cm⁻¹, if one of its atoms moved in every primitive cell, all in step, with the other atoms held, as a root mean square over sites and directions: La 144, Hf 172 and O 423. The root mean square of all the frequencies at Γ, with the three acoustic ones as zero, is 351 cm⁻¹."]}, "run_times": {"this_calculation": ["VASP, rev-vdW-DF2 forces in one displaced cell for Γ phonons, 6 runs (22 atoms, 3×3×3 k-mesh): 4.1 to 5.8 min each on 16 vCPUs, summing to 29 min."]}}